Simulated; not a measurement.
{"formula": "AgBr", "space_group": "Fm-3m", "property": "a first look at the mean thermal expansion and, from orthorhombic up, each axis's", "method": {"name": "quasi-harmonic phonons in a learned potential, starting from the crystal as relaxed in r²SCAN", "program": "the learned potential PET-OMat", "settings": {"potential": "PET-OMat"}, "run_in": "PET-OMat", "in_general": "The potential, not DFT, relaxes the crystal, whose phonons are calculated with it pulled and pushed. Grüneisen's relation gives the expansion, at the volume of 0 K. A potential's phonons can change erratically with strain. Which axis expands most is often wrong. The potential gives the forces and stresses. Our own scripts relax the crystal and take its compliance and force constants by finite differences, phonopy interpolates those, and the scripts sum over the modes."}, "structure": {"cell": {"a": 5.785}, "sites": [["Ag", "4a", 0, 0, 0], ["Br", "4b", 0.5, 0.5, 0.5]], "relaxed_in": "r²SCAN", "starting_structure": "a measured one from the Crystallography Open Database"}, "values": {"mean_linear_thermal_expansion_at_300_K_by_a_learned_potential_in_10⁻⁶/K": null, "mean_linear_thermal_expansion_from_300_to_1000_K_by_a_learned_potential_in_10⁻⁶/K": null, "mean_Grüneisen_parameter_at_300_K_by_a_learned_potential": null, "thermal_pressure_coefficient_at_300_K_by_a_learned_potential_in_MPa/K": null, "Reuss_bulk_modulus_at_300_K_by_a_learned_potential_in_GPa": null, "heat_capacity_at_constant_pressure_at_300_K_by_a_learned_potential_in_J/(K·mol_of_atoms)": null, "thermal_expansion_along_a_at_300_K_by_a_learned_potential_in_10⁻⁶/K": null, "thermal_expansion_along_b_at_300_K_by_a_learned_potential_in_10⁻⁶/K": null, "thermal_expansion_along_c_at_300_K_by_a_learned_potential_in_10⁻⁶/K": null}, "notes_on_the_results": {"notes": ["Thermal expansion, quasi-harmonic to first order, in the learned potential PET-OMat, which learned PBE. The potential itself relaxed the crystal, to 24.87 Å³ per atom, and every value here is for that structure, which DFT didn't relax. The expansion isn't settled, since some modes change so steeply with strain that the approximation fails by 300 K, as it does near a soft mode or in a very anharmonic crystal. Taken at face value it gives a mean linear coefficient of 51.8 × 10⁻⁶/K. The numbers that follow may be far off, and aren't counted as results. The phonons are on a dense mesh, with the crystal pulled and pushed a little. It leaves out electrons, spins, defects, melting and other changes of phase, and any anharmonicity beyond the modes' shift with strain.", "At 300 K the mean linear coefficient is 51.8 × 10⁻⁶/K. The mean coefficient is 48.4 at 100 K and 51.2 at 200 K. By 400 K its mean length has changed by over 1.7%, beyond which this first-order theory isn't trusted. At face value, and if the crystal stays solid, it gives an average of 52.1 from 300 to 1000 K, which isn't counted as a result. The modes and the stiffness are kept as at 0 K, so a real crystal's coefficient usually rises further when hot.", "At 300 K the coefficient is the mean Grüneisen parameter, 3.57, times the heat capacity, 1.64 J/(K cm³), over three times the bulk modulus, 37.6 GPa by Reuss's bound, all at the volume that zero-point motion gives at 0 K. The first two multiply to the thermal pressure coefficient, by which the pressure rises at fixed volume: 5.84 MPa/K.", "The lowest third of the modes, at 35 cm⁻¹ on average and with 62% of their kinetic energy on Ag, have a Grüneisen parameter of 3.93, and add 19.2 × 10⁻⁶/K to the mean coefficient. For the middle third (64 cm⁻¹, 68% on Ag) those are 3.70 and 18.0, and for the highest (101 cm⁻¹, 80% on Br) 3.06 and 14.7.", "Zero-point motion changes the static crystal's volume by +0.69%, and warming to 300 K by a further +4.14%. That takes the bulk modulus from the static crystal's 38.7 GPa to 31.1. The heat capacity at 300 K is 24.7 J/(K·mol of atoms) at constant volume, and 28.8 at constant pressure."]}, "run_times": {"this_calculation": ["The learned potential PET-OMat, relaxation (2 atoms): 9 s on 4 vCPUs (AMD EPYC).", "The learned potential PET-OMat, relaxation, and quasi-harmonic phonons in supercells (2-atom unit cell): 26 s on 4 vCPUs (AMD EPYC).", "Together these used 2.3 vCPU-minutes."]}}